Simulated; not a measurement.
{"formula": "CaAl2O4", "space_group": "Pnma", "property": "surface energy and band edges", "of": {"face": "(1 0 1)", "termination": "O (out of AlO), with half a plane of O at 0.37 Å, Al (out of AlO) at 0.67 Å and Ca at 1.02 Å beneath it as cut"}, "method": {"name": "r²SCAN on a slab, with HSE06 for the band edges that are marked so", "program": "dft", "known_error": "In our tests on ten faces, ionisation energies were on average 0.4 eV off in HSE06 and 0.8 in r²SCAN, and up to 1.1 and 1.7 too low (MgO), and seven faces' affinities 0.3 and 0.4 eV off on average, and up to 0.9 and 1.2; the surface energy is untested."}, "notes": ["Those differ slightly, which adds to the error of any difference between the runs, and can by itself fail a check.", "The band edges are the crystal's own, and leave out the face's states in the gap.", "The cut isn't flat, but goes round some atoms.", "The cut breaks 20.5 Al–O (1.89 to 1.99 Å) and 5.1 Ca–O (2.45 Å) bonds per nm², for the two new faces together.", "The slab is bare and stoichiometric. A learned potential (PET-OMat) chose its cut and starting positions, from which r²SCAN relaxed it, with its middle held. A reconstruction may have been missed.", "The remaining notes are on the crystal's structure and ground state.", "The measured crystal that matches it was made under high pressure, and may be only metastable at normal pressure.", "A real form can lie above another if it is made at high pressure or temperature. DFT can also misrank two forms, as r²SCAN puts rutile above anatase, and hcp Co above bcc.", "The gap in r²SCAN is typically 20 to 30% too narrow, by our tests."], "caution": "Some of these results are doubtful; see the notes after them.", "values": {"surface_energy_J_per_m2": 1.73, "ionisation_energy_eV": 7.75, "electron_affinity_eV": 2.28, "ionisation_energy_hse06_eV": 8.52, "electron_affinity_hse06_eV": 1.77, "gap_at_face_eV": 3.51, "filled_surface_states_above_valence_top_eV": 1.58, "empty_surface_states_below_conduction_bottom_eV": 0.38, "tensile_surface_stress_averaged_over_directions_N_per_m": 0.9, "outer_atoms_move_out_from_slab_middle_A": {"O": -0.21}}, "structure": {"cell": {"a": 8.907, "b": 2.867, "c": 10.314}, "sites": [["Ca", "4c", 0.2421, 0.25, 0.1559], ["Al", "4c", 0.0617, 0.25, 0.3891], ["Al", "4c", 0.0814, 0.25, 0.8973], ["O", "4c", 0.0774, 0.25, 0.5719], ["O", "4c", 0.2968, 0.25, 0.8466], ["O", "4c", 0.3857, 0.25, 0.5196], ["O", "4c", 0.4738, 0.25, 0.2845]], "relaxed_in": "r²SCAN", "starting_structure": "a measured one from the Crystallography Open Database", "slab": {"atoms": 84, "thickness_A": 20.2, "surface_cell": {"a": 2.87, "b": 13.63, "gamma": 90.0}}}, "ground_state": {"method": "r²SCAN", "program": "dft", "energy_above_hull_meV_per_atom": 32, "magnetic_order": "none"}, "notes_on_the_results": {"notes": ["The surface stress isn't converged with thickness: a thinner slab gives 0.7 N/m.", "The remaining notes are on the crystal's structure and ground state.", "The crystal lies 32 meV per atom above another structure of this formula, one from the Materials Project in space group P2_1/m."]}, "run_times": {"this_property": ["The learned potential PET-OMat, first guess at the structure, which DFT may not use (28 atoms): 11 s on 4 vCPUs (AMD EPYC).", "The learned potential PET-OMat, screening and relaxations of candidate slabs, 4 runs (at most 128 atoms): from 54 s (1 face) to 12 min (13 faces) on 16 vCPUs, summing to 18 min.", "r²SCAN relaxation in a fixed cell, 6 runs (12 k-points, cell with vacuum): from 15 s (28 atoms, 5 steps) to 64 s (84 atoms, 5 steps) on 16 vCPUs (AMD EPYC), summing to 3.9 min.", "r²SCAN single point, 5 runs (cell with vacuum): from 20 s (56 atoms, 14 k-points) to 47 s (84 atoms, 14 k-points) on 16 vCPUs (AMD EPYC), summing to 2.5 min.", "r²SCAN single point, 7 runs: from 10 s (28 atoms, 63 k-points) to 57 s (56 atoms, 10 k-points, cell with vacuum) on 4 vCPUs (AMD EPYC), summing to 2.7 min.", "r²SCAN single point with band energies, 3 runs (cell with vacuum): from 60 s to 95 s (both of those: 84 atoms, 14 k-points, bands at 27 k-points) on 16 vCPUs (AMD EPYC), summing to 3.8 min.", "r²SCAN single point with band energies (28 atoms, 24 k-points, bands at 1 k-point): 10 s on 4 vCPUs (AMD EPYC).", "HSE06 single point (28 atoms, 24 k-points): 15 s on 16 vCPUs (AMD EPYC).", "HSE06 single point, 3 runs (cell with vacuum): from 95 s (28 atoms, 10 k-points) to 9.6 min (56 atoms, 10 k-points) on 16 vCPUs (AMD EPYC), summing to 16 min.", "Together these used 12 vCPU-hours.", "These runs were for 3 cuts of its faces together."]}}